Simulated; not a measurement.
{"formula": "SrAu2Se2", "space_group": "I4_1/amd", "property": "band gap under pressure", "method": {"name": "r²SCAN+rVV10, from cells of slightly less and more volume with the shape and atoms relaxed, at 0 K", "program": "dft", "known_error": "In our tests of r²SCAN on nine mostly stiff crystals without moments, the gap's dE/d ln V was on average 1.0 eV from the measured one and its dE/dP 7 meV per GPa, though a soft crystal's error per GPa can be many times that."}, "notes": ["The slopes leave out spin–orbit coupling, which can change them.", "The remaining notes are on the crystal's structure and ground state.", "The gap in r²SCAN+rVV10 is typically 20 to 30% too narrow, by our tests.", "With spin–orbit coupling a gap in r²SCAN+rVV10 is usually too narrow, so it needn't be nearer the real one than the gap without."], "structure": {"origin_choice": 2, "cell": {"a": 6.272, "c": 13.273}, "sites": [["Sr", "4a", 0, 0.75, 0.125], ["Au", "8d", 0, 0, 0.5], ["Se", "8e", 0, 0.25, 0.1098]], "relaxed_in": "r²SCAN+rVV10", "starting_structure": "a calculated one, made by putting other elements into a structure from the Materials Project or the Crystallography Open Database and relaxing it with the learned potential PET-OMat"}, "values": {"gap_slope_with_pressure_meV_per_GPa": -90.4, "gap_slope_with_log_volume_eV": 3.4, "least_direct_gap_slope_with_log_volume_eV": 1.26, "hydrostatic_bulk_modulus_GPa": 37.6}, "ground_state": {"method": "r²SCAN+rVV10", "program": "dft", "energy_above_hull_meV_per_atom": 64, "band_gap_eV": 1.69, "band_gap_with_spin_orbit_eV": 1.48, "magnetic_order": "none"}, "notes_on_the_results": {"notes": ["With 2% less and more volume (steps of 0.02 in ln V), and the shape and atoms relaxed, the pressure changes by +0.79 and −0.71 GPa, which is a bulk modulus of 37.6 GPa. Each 1% of volume changes a by 0.44% and c by 0.11%.", "The r²SCAN+rVV10 gap changes by −66 meV when squeezed and by +70 meV when stretched, so dE/d ln V is 3.40 eV and dE/dP is −90.4 meV per GPa.", "The least direct gap changes by −23 meV when squeezed and by +27 meV when stretched, so its dE/d ln V is 1.26 eV and its dE/dP is −33.6 meV per GPa."]}, "run_times": {"this_property": ["r²SCAN+rVV10 relaxation in a fixed cell, 5 runs (10 atoms, 147 k-points): from 7 s (1 step) to 15 s (3 steps) on 16 vCPUs (Intel Xeon), summing to 48 s.", "r²SCAN+rVV10 single point with band energies, 3 runs (10 atoms, 32 k-points, bands at 32 k-points): 32 s each on 4 vCPUs (Intel Xeon), summing to 96 s.", "Together these used 19 vCPU-minutes."]}}